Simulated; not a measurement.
{"formula": "MgZn2F6", "space_group": "P-31m", "property": "relaxed structure and formation energy", "method": {"name": "r²SCAN", "program": "dft", "known_error": "On oxides and halides in our tests, it missed measured formation enthalpies by 0.07 eV per atom and volumes by 1% on average. Its competing phases and elements may have used any of our builds. Put on one zero, their energies agreed within 0.13 meV per atom in nine of ten, but about one magnetic run in fifty ended in another state."}, "notes": ["A learned potential took the relaxation's first steps, and DFT finished it. No distortion of lower symmetry was looked for, except any that an order of spins or orbitals brings, so the crystal may be unstable against one.", "The hull is built from a list of measured and predicted phases of these elements, in the same method. Most of those were relaxed by a learned potential and then loosely by DFT, which in a few left the potential's cell as it was.", "The formation energy is relative to hcp Mg, hcp Zn and F₂ molecules.", "The gap of a halide in r²SCAN is typically 25 to 35% too narrow, by our tests."], "values": {"formation_energy_eV_per_atom": -2.974, "energy_above_hull_meV_per_atom": 32, "cohesive_energy_eV_per_atom": 4.08, "band_gap_eV": 5.31, "gap_is_direct": false, "least_direct_gap_eV": 5.64, "density_g_per_cm3": 4.48, "volume_Å3_per_atom": 11.09, "magnetic_order": "none", "dimensions_of_bonding": 3, "is_polar": false, "nearest_neighbours_Å": {"Mg–F": 2.02, "Zn–F": 2.03}, "neighbours": {"Mg": "6 F at 2.02 Å [MgF₆ octahedron]", "Zn": "6 F at 2.03 Å [ZnF₆ octahedron, angles 85 to 94°]", "F": "1 Mg at 2.02 Å and 2 Zn at 2.03 Å"}, "shortest_distances_of_other_pairs_Å": {"Zn–Zn": 2.94, "Mg–Zn": 3.68}, "lowest_mixture_of_other_formulas": [{"formula": "ZnF2", "space_group": "P4_2/mnm", "share_of_atoms": 0.667, "formation_energy_eV_per_atom": -2.591, "structure_is_from": "the Materials Project"}, {"formula": "MgF2", "space_group": "P4_2/mnm", "share_of_atoms": 0.333, "formation_energy_eV_per_atom": -3.835, "structure_is_from": "the Materials Project"}], "energy_above_that_mixture_meV_per_atom": 32}, "structure": {"cell": {"a": 5.097, "c": 4.436}, "sites": [["Mg", "1a", 0, 0, 0], ["Zn", "2d", "1/3", "2/3", 0.5], ["F", "6k", 0.3277, 0, 0.2547]], "relaxed_in": "r²SCAN", "before_relaxation": {"source": "a calculated one, made by putting other elements into a structure from the Materials Project or the Crystallography Open Database and relaxing it with the learned potential PET-OMat", "space_group": "P-31m", "cell": {"a": 5.174, "c": 4.552}, "sites": [["Mg", "1a", 0, 0, 0], ["Zn", "2d", "1/3", "2/3", 0.5], ["F", "6k", 0.3269, 0, 0.2552]]}}, "notes_on_the_results": {"notes": ["Through its 6 F, Mg shares corners with 12 Zn. Through its 6 F, Zn shares edges with 3 Zn, and corners with 6 Mg.", "Another structure of this formula, one from Alexandria in space group P4_2/mnm, lies 30 meV per atom below the crystal. That structure has a formation energy of −3.004 eV per atom and 11.3 Å³ per atom, and is listed with 18 atoms in its primitive cell. On its own mesh of k-points, that structure's gap is 5.2 eV in r²SCAN.", "No moments survive from a start with parallel spins.", "The band gap is indirect, from a point near k = (0.66, −0.33, 0.12) to Γ. The least direct gap lies at Γ. Here k is in the reciprocal axes of the conventional cell."]}, "run_times": {"relaxation_and_ground_state": ["The learned potential PET-MAD, first guess at the structure, which DFT may not use (9 atoms): 12 s on 4 vCPUs (AMD EPYC).", "r²SCAN single point, 2 runs (9 atoms): 6 s (96 k-points, spin-polarised) and 6 s (576 k-points) on 4 vCPUs.", "r²SCAN relaxation (9 atoms, 96 k-points, 4 steps): 7 s on 4 vCPUs (Intel Xeon 6975P-C).", "r²SCAN single point with band energies, 3 runs (9 atoms, 96 k-points): from 3 s (bands at 15 k-points) to 9 s (bands at 12 k-points) on 4 vCPUs, summing to 19 s.", "Together these used 3.3 vCPU-minutes."]}}